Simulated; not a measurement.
{"material": "amorphous Ge₀.₉Ti₀.₁O₂ on monolayer WS₂", "family": "amorphous insulators on monolayer channels", "design": {"channel": "WS2", "host": "Ge", "guest": "Ti", "share": 0.1, "nitrogen": 0}, "what": "one cell of amorphous Ge₀.₉Ti₀.₁O₂", "formula": "Ti4Ge34O76", "method": "Quenched from the melt with the learned potential PET-MAD, which also gave the vibrations, and relaxed with its cell in r²SCAN (our DFT code). The gap with vibrations is from one snapshot, so its difference from the gap at rest is noisy. A gap is at Γ. It passes over one filled level for every 20 anions, and up to as many empty ones that are spread over fewer than ten atoms. The optical permittivity is from r²SCAN in VASP.", "check_against_measurements": {"summary": "This method failed its check, against 20 barriers for holes by photoemission on MoS₂ and WS₂ of one or more layers. A change of insulator was 1.31 eV off (root mean square), where 0.5 was allowed and predicting no change gives 1.28. The values were 1.0 eV off, and the worst, one each of TiO₂ and ZnO, 2.5 eV. Three changes of channel on silica were 0.95 eV off, against 0.57. Six conduction edges by internal photoemission were from 0.4 eV too low to 1.4 eV too high. These figures are from before hydrogen was tethered to the anions in the melt. The channel's gap, which the barrier for electrons subtracts, is unchecked, as are the density, the permittivity and the bonds.", "properties": {}}, "caveats": ["By our own rule, a cell is partly crystallised if its cations' strongest Bragg peak is over half a perfect crystal's. Glassy ones have 0.15 to 0.4 of it, and some lie between.", "The hybrid's gaps of these glasses can miss those of real films by about 2 eV either way. Silica's is 9.9 eV against a measured 8.9 (Afanas'ev and Stesmans, 2000)."], "quench_ps": 14.4, "partly_crystallised": false, "density_g_cm3": 3.34, "optical_permittivity_zz": 2.577, "gap_ev": {"r2scan": 4.05, "hse06": 5.248, "dielectric_dependent_pbe0": 7.465, "dielectric_dependent_pbe0_with_vibrations": 7.197}, "cations": {"Ge": {"anions_around": 4.029, "median_bond_angstrom": 1.752}, "Ti": {"anions_around": 4.25, "median_bond_angstrom": 1.816}}, "largest_force_left_ev_angstrom": 0.049, "structure_from_learned_potential": {"lattice_angstrom": [[12.374, 0.0, 0.0], [0.0, 12.374, 0.0], [0.0, 0.0, 12.374]], "sites_fractional": [["Ge", 0.8048, 0.1628, 0.4317], ["O", 0.9085, 0.8323, 0.8903], ["O", 0.2209, 0.3213, 0.0629], ["O", 0.0488, 0.6495, 0.8489], ["O", 0.5279, 0.8425, 0.5253], ["O", 0.8251, 0.8222, 0.3523], ["Ge", 0.4704, 0.7259, 0.4739], ["Ge", 0.7464, 0.2009, 0.7948], ["O", 0.4159, 0.6517, 0.5827], ["Ti", 0.7975, 0.7491, 0.2289], ["O", 0.0407, 0.837, 0.7078], ["O", 0.955, 0.7593, 0.5198], ["Ti", 0.7588, 0.2883, 0.0343], ["O", 0.3352, 0.0526, 0.751], ["O", 0.4974, 0.981, 0.3435], ["O", 0.888, 0.2111, 0.7905], ["O", 0.1657, 0.475, 0.2044], ["Ti", 0.0855, 0.7117, 0.2013], ["O", 0.937, 0.4333, 0.8285], ["O", 0.0022, 0.9502, 0.4832], ["Ge", 0.2402, 0.8213, 0.3921], ["Ge", 0.979, 0.5422, 0.9083], ["O", 0.2607, 0.5673, 0.4479], ["O", 0.3131, 0.3454, 0.3094], ["Ge", 0.9562, 0.1279, 0.0833], ["Ge", 0.5775, 0.6839, 0.1054], ["O", 0.0546, 0.497, 0.0186], ["O", 0.1386, 0.8058, 0.2917], ["O", 0.499, 0.4285, 0.7665], ["O", 0.4573, 0.4514, 0.4715], ["O", 0.6132, 0.0513, 0.5391], ["O", 0.3686, 0.7581, 0.3784], ["O", 0.6956, 0.2088, 0.9272], ["O", 0.2122, 0.6715, 0.1467], ["Ge", 0.5084, 0.9766, 0.4856], ["Ge", 0.8673, 0.918, 0.4509], ["O", 0.6521, 0.4855, 0.5838], ["O", 0.0979, 0.2593, 0.2629], ["O", 0.8576, 0.5607, 0.4387], ["Ge", 0.3603, 0.529, 0.5396], ["Ge", 0.1817, 0.4558, 0.0648], ["O", 0.6929, 0.3062, 0.7168], ["Ge", 0.0703, 0.8536, 0.5667], ["O", 0.7227, 0.2915, 0.1762], ["O", 0.6695, 0.6794, 0.212], ["O", 0.8106, 0.822, 0.1062], ["Ge", 0.9594, 0.2771, 0.284], ["Ge", 0.3842, 0.1716, 0.5538], ["O", 0.1133, 0.4071, 0.4191], ["O", 0.2028, 0.9439, 0.861], ["Ge", 0.426, 0.8676, 0.0491], ["Ge", 0.3713, 0.9931, 0.2781], ["Ge", 0.1238, 0.5434, 0.4573], ["Ge", 0.33, 0.6458, 0.0721], ["O", 0.3578, 0.909, 0.1658], ["Ge", 0.729, 0.5477, 0.9294], ["O", 0.6981, 0.5304, 0.7935], ["O", 0.6815, 0.2149, 0.3866], ["Ge", 0.2007, 0.9981, 0.7259], ["Ge", 0.927, 0.5409, 0.318], ["Ge", 0.1841, 0.2384, 0.6902], ["O", 0.4527, 0.6237, 0.1416], ["Ge", 0.5888, 0.5032, 0.4575], ["O", 0.2912, 0.1421, 0.9641], ["O", 0.1676, 0.767, 0.4996], ["O", 0.0279, 0.7976, 0.0953], ["O", 0.9146, 0.1609, 0.2154], ["O", 0.2899, 0.5274, 0.0063], ["O", 0.807, 0.1493, 0.5719], ["O", 0.3491, 0.1259, 0.2352], ["O", 0.4597, 0.2506, 0.6439], ["O", 0.3098, 0.4494, 0.6421], ["O", 0.5157, 0.2872, 0.2357], ["O", 0.7127, 0.0695, 0.7508], ["O", 0.7385, 0.4236, 0.9933], ["O", 0.8974, 0.2412, 0.0197], ["Ge", 0.6434, 0.3094, 0.2908], ["O", 0.0954, 0.1225, 0.0667], ["O", 0.0697, 0.3212, 0.6819], ["Ti", 0.9159, 0.6327, 0.5648], ["O", 0.6534, 0.4394, 0.3495], ["O", 0.5555, 0.8221, 0.0796], ["O", 0.8193, 0.0329, 0.3797], ["O", 0.9258, 0.4151, 0.2528], ["O", 0.1847, 0.9397, 0.6027], ["O", 0.2843, 0.2921, 0.7804], ["O", 0.9074, 0.2578, 0.4119], ["O", 0.9087, 0.0045, 0.0366], ["O", 0.6275, 0.6254, 0.9873], ["O", 0.4317, 0.9683, 0.9518], ["O", 0.2696, 0.9579, 0.3703], ["O", 0.574, 0.6414, 0.4242], ["Ge", 0.4025, 0.2385, 0.3019], ["Ge", 0.9652, 0.7497, 0.7889], ["O", 0.0907, 0.275, 0.8945], ["O", 0.1238, 0.118, 0.734], ["O", 0.7931, 0.915, 0.5761], ["O", 0.395, 0.0313, 0.5495], ["Ge", 0.3917, 0.3544, 0.7124], ["O", 0.0589, 0.603, 0.3415], ["Ge", 0.1723, 0.2117, 0.9895], ["Ge", 0.3192, 0.0257, 0.8906], ["Ge", 0.7316, 0.0371, 0.6145], ["Ge", 0.1775, 0.3692, 0.2976], ["O", 0.8798, 0.6702, 0.7051], ["O", 0.9088, 0.6443, 0.2184], ["O", 0.4441, 0.206, 0.431], ["O", 0.0485, 0.5665, 0.5725], ["Ge", 0.9219, 0.864, 0.0271], ["O", 0.3529, 0.7594, 0.9918], ["O", 0.8571, 0.6053, 0.9488], ["Ge", 0.633, 0.4331, 0.7151], ["Ge", 0.9907, 0.3055, 0.7995], ["O", 0.2493, 0.2154, 0.5653]]}, "structure_after_r2scan": {"lattice_angstrom": [[12.439, 0.23, -0.168], [0.23, 12.505, -0.338], [-0.168, -0.338, 12.405]], "sites_fractional": [["Ge", 0.8153, 0.1626, 0.4186], ["O", 0.9155, 0.8381, 0.893], ["O", 0.2096, 0.3212, 0.0745], ["O", 0.0513, 0.6522, 0.8538], ["O", 0.5269, 0.8365, 0.5285], ["O", 0.8313, 0.8207, 0.3468], ["Ge", 0.4675, 0.7212, 0.4747], ["Ge", 0.7485, 0.2183, 0.7765], ["O", 0.4195, 0.6495, 0.5811], ["Ti", 0.7987, 0.7469, 0.2222], ["O", 0.0481, 0.8327, 0.7137], ["O", 0.9597, 0.7605, 0.5232], ["Ti", 0.7545, 0.2946, 0.0226], ["O", 0.3426, 0.0412, 0.7661], ["O", 0.4873, 0.9645, 0.3471], ["O", 0.8894, 0.2266, 0.7808], ["O", 0.1673, 0.4779, 0.2114], ["Ti", 0.086, 0.7009, 0.2031], ["O", 0.9403, 0.4457, 0.8276], ["O", 0.0085, 0.9445, 0.4844], ["Ge", 0.2351, 0.8185, 0.3974], ["Ge", 0.9811, 0.5531, 0.9128], ["O", 0.2604, 0.5657, 0.4466], ["O", 0.3131, 0.3366, 0.3106], ["Ge", 0.9515, 0.1249, 0.0836], ["Ge", 0.5757, 0.6784, 0.1071], ["O", 0.0556, 0.515, 0.0279], ["O", 0.1302, 0.7977, 0.2993], ["O", 0.5032, 0.4384, 0.7586], ["O", 0.4597, 0.4469, 0.4673], ["O", 0.6131, 0.0472, 0.5261], ["O", 0.3633, 0.7537, 0.381], ["O", 0.6861, 0.2401, 0.9014], ["O", 0.217, 0.6657, 0.1537], ["Ge", 0.5069, 0.9676, 0.4881], ["Ge", 0.8758, 0.9198, 0.4431], ["O", 0.6507, 0.4969, 0.5805], ["O", 0.0982, 0.2606, 0.258], ["O", 0.8555, 0.5688, 0.4365], ["Ge", 0.3633, 0.5278, 0.5363], ["Ge", 0.1797, 0.4575, 0.0705], ["O", 0.6957, 0.3148, 0.6912], ["Ge", 0.0722, 0.8532, 0.5745], ["O", 0.7018, 0.2954, 0.1566], ["O", 0.6723, 0.6788, 0.2116], ["O", 0.8094, 0.8148, 0.1007], ["Ge", 0.9629, 0.283, 0.2884], ["Ge", 0.3854, 0.1683, 0.5569], ["O", 0.1163, 0.4072, 0.4168], ["O", 0.1982, 0.9547, 0.8681], ["Ge", 0.4132, 0.8558, 0.0569], ["Ge", 0.3594, 0.9816, 0.2855], ["Ge", 0.1255, 0.543, 0.4585], ["Ge", 0.3298, 0.6374, 0.074], ["O", 0.342, 0.8934, 0.1731], ["Ge", 0.7367, 0.5495, 0.931], ["O", 0.7034, 0.5291, 0.7948], ["O", 0.6922, 0.2056, 0.3627], ["Ge", 0.2047, 0.0055, 0.7357], ["Ge", 0.9258, 0.5454, 0.3181], ["Ge", 0.1912, 0.2463, 0.6959], ["O", 0.456, 0.6168, 0.1398], ["Ge", 0.5869, 0.5001, 0.4523], ["O", 0.2868, 0.1501, 0.9679], ["O", 0.1737, 0.769, 0.5078], ["O", 0.0257, 0.7838, 0.0995], ["O", 0.9113, 0.1733, 0.2123], ["O", 0.2888, 0.5161, 0.0112], ["O", 0.8048, 0.1535, 0.5575], ["O", 0.341, 0.112, 0.2418], ["O", 0.4607, 0.2492, 0.6477], ["O", 0.3137, 0.451, 0.6339], ["O", 0.5087, 0.266, 0.2374], ["O", 0.7195, 0.0853, 0.7356], ["O", 0.7666, 0.4326, 0.9969], ["O", 0.8826, 0.2216, 0.0089], ["Ge", 0.6379, 0.3008, 0.2794], ["O", 0.0876, 0.1234, 0.0544], ["O", 0.073, 0.3255, 0.6848], ["Ti", 0.9194, 0.6385, 0.5641], ["O", 0.6497, 0.4287, 0.3456], ["O", 0.5451, 0.814, 0.0871], ["O", 0.8388, 0.0318, 0.3672], ["O", 0.9232, 0.4163, 0.2562], ["O", 0.1767, 0.9476, 0.6128], ["O", 0.2907, 0.3099, 0.7817], ["O", 0.9132, 0.2597, 0.4137], ["O", 0.9113, 0.9945, 0.0627], ["O", 0.6262, 0.6183, 0.9881], ["O", 0.4213, 0.9615, 0.9735], ["O", 0.2608, 0.9531, 0.3771], ["O", 0.567, 0.6341, 0.4162], ["Ge", 0.3993, 0.225, 0.3053], ["Ge", 0.9716, 0.7523, 0.79], ["O", 0.0853, 0.293, 0.9037], ["O", 0.1391, 0.1335, 0.7506], ["O", 0.7997, 0.9233, 0.5634], ["O", 0.3987, 0.0293, 0.5578], ["Ge", 0.3954, 0.3619, 0.7101], ["O", 0.0558, 0.6028, 0.3471], ["Ge", 0.163, 0.215, 0.991], ["Ge", 0.3175, 0.0259, 0.9042], ["Ge", 0.7341, 0.0456, 0.5996], ["Ge", 0.1791, 0.368, 0.2939], ["O", 0.883, 0.6773, 0.7045], ["O", 0.9088, 0.6393, 0.2152], ["O", 0.4403, 0.1959, 0.4347], ["O", 0.0519, 0.5689, 0.5736], ["Ge", 0.9222, 0.8569, 0.0332], ["O", 0.3454, 0.7467, 0.994], ["O", 0.8575, 0.6176, 0.9494], ["Ge", 0.6345, 0.4415, 0.7064], ["Ge", 0.9923, 0.3159, 0.798], ["O", 0.2498, 0.2106, 0.571]]}, "run_times": ["r²SCAN and HSE06 on the channel in our DFT code, 2 runs (3 to 12 atoms): 22 to 28 s each on 16 vCPUs (AMD EPYC, Intel Xeon).", "melt, quench and vibrations of the glass with PET-MAD, 6 runs (114 atoms): 1,868 to 2,656 s each on 4 vCPUs (AMD EPYC).", "r²SCAN relaxation of the glass in our DFT code, 6 runs (114 atoms): 169 to 753 s each on 16 vCPUs (AMD EPYC).", "levels of the glass in our DFT code, once with HSE06 and twice with dielectric-dependent PBE0, 6 runs (114 atoms): 479 to 889 s each on 16 vCPUs (AMD EPYC, Intel Xeon).", "melt and quench of the film with PET-MAD, 16 runs (135 atoms): 2,053 to 2,672 s each on 4 vCPUs (AMD EPYC).", "relaxation of the sheet on the film with PET-MAD and D3, 16 runs (171 atoms): 471 to 652 s each on 4 vCPUs (AMD EPYC).", "r²SCAN+rVV10 relaxation of the stack in our DFT code, 16 runs (171 atoms): 88 to 171 s each on 16 vCPUs (AMD EPYC, Intel Xeon)."]}